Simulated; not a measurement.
{"material": "amorphous SiO₂/largely crystalline HfO₂ with an oxide layer of 50% Dy and 50% La", "family": "dipole layers between amorphous silica and largely crystalline hafnia", "design": {"dopant": "La", "codopant": "Dy", "share": 50}, "added_cations_1e14_per_cm2": {"Dy": 3.63, "La": 3.63}, "method": "Learned potentials made this structure. NEP89 quenched the two films, and PET-MAD relaxed them, and then, with every mass set to 25 u, melted the middle of the stack at 5000 K, held it at 3200 K for 4.5 ps, cooled it to 1400 K in 9 ps and then to 100 K, and relaxed it. r²SCAN in our DFT code at 500 eV (PAW, Γ point, dipole correction) then relaxed it for up to 12 steps, towards 0.12 eV/Å. Atoms tagged 0 stayed where the potentials put them, and those tagged 2 moved as one body. The undoped stacks' and crystalline oxides' values were calculated beforehand in our DFT code, with the same PAW files. A threshold shift is the vacuum step of a blank, which is the same stack with a layer of HfO₂, less this stack's. The learned potential is poor for open 4f shells, so it melted Y in place of Dy, and only the DFT relaxation tells the two apart. There Dy is trivalent, with its 4f electrons held in the core, so their levels are left out of the gap.", "check_against_measurements": "This method missed its check: for six elements, differences between mean shifts were 0.32 V off, where 0.25 was allowed and predicting no change gives 0.44. That supports a large change's direction, and not its size. The other quantities are unchecked. Measured with Dy alone, in other stacks: about −0.25 V from a 1 nm cap, of which an unknown share reached the interface (Van Elshocht et al., Journal of Vacuum Science and Technology B 27, 209, 2009).", "limits": "There is no silicon channel, gate metal or fixed charge, and the layer was put at the interface by hand. The potentials have no explicit long-range electrostatics. PET-MAD's energies favour large dipoles more than r²SCAN's do, so it probably exaggerates differences between layers. The slab's free faces can set its gap. The melt's height is fixed by an assumed volume for each oxide, which the added thickness mostly repeats.", "note": "This is one small glass. Its step scatters from glass to glass by 0.6 to 1.2 V, depending on the layer, so only the mean of many is a prediction. A state's shares are as our DFT code divides it among the atoms, and another division would give other shares.", "caution": "Some of these results are doubtful; see the notes after them.", "zero_of_the_shifts": "The blank only adds HfO₂ to HfO₂, which should shift nothing, yet its vacuum step lies 0.26 ± 0.05 V from that of the stack with no layer, for an unknown cause. So the zero of these shifts is unsure by about that much, and those from the blank were mostly more negative than the measured ones.", "threshold_shift_of_all_cells_V": {"mean": -0.479, "standard_error": 0.073, "cells": 128, "mean_from_the_stack_with_no_layer": -0.215}, "r2SCAN": {"vacuum_step_hafnia_less_silica_eV": -0.735, "slab_gap_eV": 4.147, "highest_filled_state_shares": {"Si": 0.0, "O": 0.94, "Hf": 0.04, "Dy": 0.0, "La": 0.02}, "lowest_empty_state_shares": {"Si": 0.04, "O": 0.48, "Hf": 0.24, "Dy": 0.05, "La": 0.19}, "threshold_shift_V": -1.117, "largest_force_left_eV_per_angstrom": 0.069, "dopants": {"Dy": {"effective_coordination_number": 5.59, "oxygen_bond_angstrom": 2.267, "share_of_its_oxygens_on_Si": 0.47, "share_of_its_oxygens_on_Hf": 0.53}, "La": {"effective_coordination_number": 4.94, "oxygen_bond_angstrom": 2.428, "share_of_its_oxygens_on_Si": 0.36, "share_of_its_oxygens_on_Hf": 0.68}}, "Si_O_Si_bridges": 40, "oxygens_on_one_Si": 16, "O_O_bonds": 0}, "structure_from_the_learned_potentials": {"cell_angstrom": [10.5, 10.5, 29.0], "elements": "Si Si Si O O O O O Si O O O O O O O O O Si O Si O O O Si O O O O O Si O Si O O Si Si O Si Si Si O O O Si O O O Si O O Si O Si Si O O O O O O O O Si O O O Si Si O Si Si Hf O O Hf Hf O Hf O O O O O O Hf O Hf O Hf Hf O O Hf Hf O O O O Hf O O Hf O O O O Hf Hf Hf O Hf O O O O O Hf O O O O O Hf O Hf Hf O Hf O O O Hf O Hf O O O O O Hf O O O O Dy O O La O O O La La O O Dy Dy O O La Dy O O", "tags": "10100011001001011011010010101011010110001111011001101101000110010101100012212221222112122222121212221112112111221111212111212122111122222121112111111111111111111111", "positions_angstrom": [[5.267, 7.416, 13.837], [5.356, 6.507, 5.688], [5.514, 1.69, 9.02], [4.18, 5.397, 5.527], [1.628, 4.806, 5.455], [1.114, 8.47, 7.622], [4.784, 2.625, 10.126], [6.576, 4.193, 11.364], [8.049, 5.33, 5.9], [6.78, 2.412, 8.353], [8.212, 6.547, 15.13], [6.089, 2.103, 5.836], [2.906, 4.525, 7.751], [6.721, 7.436, 17.459], [0.042, 10.028, 5.823], [9.729, 3.054, 11.949], [5.842, 7.346, 12.281], [6.75, 5.894, 5.094], [3.261, 5.518, 8.969], [4.825, 9.675, 11.934], [1.043, 8.726, 6.03], [5.406, 8.082, 9.678], [2.514, 9.02, 5.47], [9.442, 9.755, 8.156], [0.08, 0.84, 9.411], [4.476, 9.098, 7.374], [3.648, 7.845, 13.773], [7.927, 3.803, 6.408], [10.414, 5.237, 15.239], [8.487, 1.21, 6.605], [0.68, 2.389, 11.782], [0.67, 9.812, 9.822], [0.017, 8.71, 8.78], [1.796, 3.492, 12.103], [3.513, 2.834, 5.814], [9.119, 5.421, 14.293], [7.618, 0.379, 10.744], [0.571, 7.324, 5.369], [4.574, 1.642, 6.187], [4.758, 7.742, 8.208], [2.733, 6.631, 17.18], [9.028, 0.854, 10.042], [6.284, 0.491, 9.79], [2.946, 8.204, 17.472], [0.358, 5.767, 5.808], [0.974, 1.857, 10.28], [9.434, 6.41, 13.018], [5.62, 6.753, 7.27], [9.351, 6.058, 8.334], [2.299, 5.39, 10.294], [8.975, 5.001, 9.446], [4.083, 9.208, 5.793], [4.749, 5.162, 9.552], [2.558, 4.856, 11.819], [9.804, 0.37, 7.027], [9.759, 7.394, 9.227], [4.896, 7.964, 5.069], [0.142, 5.61, 7.429], [4.504, 1.344, 7.792], [7.329, 9.281, 11.204], [4.133, 4.435, 12.001], [0.369, 1.413, 7.732], [4.37, 0.25, 5.369], [5.15, 4.106, 10.72], [9.456, 5.36, 5.073], [2.128, 5.922, 12.938], [3.315, 7.041, 8.374], [2.27, 7.002, 14.132], [5.78, 8.616, 11.175], [8.207, 6.273, 7.22], [3.06, 4.377, 6.128], [7.349, 2.369, 6.816], [10.333, 4.324, 17.033], [9.923, 5.239, 23.875], [6.426, 8.046, 23.93], [8.164, 0.601, 19.535], [1.176, 9.197, 23.499], [9.925, 10.489, 23.876], [8.174, 3.946, 23.504], [1.356, 3.072, 17.47], [1.175, 7.727, 22.109], [1.173, 5.203, 21.917], [2.923, 5.239, 23.871], [1.571, 0.711, 18.239], [10.028, 1.373, 20.249], [2.925, 1.363, 22.401], [2.468, 4.027, 19.84], [8.177, 9.196, 23.504], [6.422, 2.796, 23.931], [6.424, 1.36, 22.406], [1.174, 3.947, 23.499], [8.172, 2.476, 22.117], [6.443, 3.89, 16.398], [2.925, 6.613, 22.401], [6.746, 5.882, 16.337], [4.683, 10.452, 21.918], [3.19, 3.162, 15.177], [2.926, 8.049, 23.926], [4.68, 5.203, 21.919], [4.675, 3.947, 23.501], [2.914, 1.356, 20.27], [2.88, 6.649, 20.258], [0.212, 10.149, 17.142], [8.175, 7.726, 22.115], [1.301, 5.99, 17.807], [9.736, 8.515, 16.306], [8.174, 5.2, 21.921], [1.219, 2.312, 19.496], [8.257, 4.682, 19.724], [2.559, 1.808, 16.43], [4.677, 7.727, 22.113], [9.922, 1.361, 22.404], [8.602, 5.426, 17.753], [1.099, 8.142, 14.023], [10.365, 4.024, 19.28], [6.463, 5.603, 19.908], [8.174, 10.451, 21.921], [9.557, 8.208, 14.385], [6.424, 5.237, 23.878], [4.167, 1.171, 17.273], [7.868, 9.23, 19.332], [9.133, 0.717, 17.588], [1.173, 10.452, 21.917], [7.569, 2.233, 16.91], [9.928, 8.049, 23.927], [4.456, 5.035, 19.642], [4.678, 9.197, 23.502], [1.172, 2.476, 22.11], [1.19, 5.558, 19.832], [1.518, 0.298, 15.565], [6.469, 1.286, 20.387], [9.768, 6.383, 20.182], [6.426, 6.61, 22.405], [4.675, 2.478, 22.112], [9.924, 6.612, 22.403], [6.425, 10.487, 23.88], [2.926, 10.49, 23.87], [7.958, 2.959, 18.834], [2.923, 2.799, 23.925], [4.03, 5.812, 17.778], [4.81, 1.332, 19.266], [9.342, 2.894, 16.066], [9.925, 2.798, 23.928], [5.474, 6.024, 14.674], [6.578, 0.798, 17.945], [9.036, 1.886, 13.799], [4.937, 3.303, 19.059], [7.104, 1.579, 14.967], [2.664, 10.323, 13.357], [4.412, 0.921, 14.054], [4.457, 9.785, 19.205], [8.809, 9.902, 13.925], [5.15, 3.287, 14.35], [2.349, 9.286, 19.779], [0.298, 8.905, 18.692], [5.94, 8.607, 14.698], [8.568, 4.827, 11.478], [6.362, 10.452, 13.586], [0.73, 1.235, 12.914], [2.53, 6.36, 15.574], [5.301, 9.276, 17.254], [8.924, 7.722, 18.409], [8.281, 4.151, 13.806], [7.509, 1.215, 12.134]]}, "structure_after_r2SCAN": {"cell_angstrom": [10.5, 10.5, 29.0], "elements": "Si Si Si O O O O O Si O O O O O O O O O Si O Si O O O Si O O O O O Si O Si O O Si Si O Si Si Si O O O Si O O O Si O O Si O Si Si O O O O O O O O Si O O O Si Si O Si Si Hf O O Hf Hf O Hf O O O O O O Hf O Hf O Hf Hf O O Hf Hf O O O O Hf O O Hf O O O O Hf Hf Hf O Hf O O O O O Hf O O O O O Hf O Hf Hf O Hf O O O Hf O Hf O O O O O Hf O O O O Dy O O La O O O La La O O Dy Dy O O La Dy O O", "tags": "10100011001001011011010010101011010110001111011001101101000110010101100012212221222112122222121212221112112111221111212111212122111122222121112111111111111111111111", "positions_angstrom": [[5.302, 7.394, 13.728], [5.356, 6.507, 5.688], [5.513, 1.686, 9.016], [4.18, 5.397, 5.527], [1.628, 4.806, 5.455], [1.114, 8.47, 7.622], [4.77, 2.608, 10.125], [6.571, 4.145, 11.345], [8.049, 5.33, 5.9], [6.78, 2.412, 8.353], [8.264, 6.602, 14.984], [6.089, 2.103, 5.836], [2.906, 4.525, 7.751], [6.786, 7.418, 17.302], [0.042, 10.028, 5.823], [9.778, 3.105, 11.871], [5.951, 7.351, 12.203], [6.75, 5.894, 5.094], [3.276, 5.514, 8.955], [4.88, 9.673, 11.846], [1.043, 8.726, 6.03], [5.457, 8.067, 9.638], [2.514, 9.02, 5.47], [9.442, 9.755, 8.156], [0.102, 0.85, 9.388], [4.476, 9.098, 7.374], [3.682, 7.776, 13.552], [7.927, 3.803, 6.408], [10.464, 5.259, 15.073], [8.487, 1.21, 6.605], [0.704, 2.39, 11.714], [0.672, 9.814, 9.814], [0.017, 8.71, 8.78], [1.872, 3.424, 12.065], [3.513, 2.834, 5.814], [9.156, 5.463, 14.161], [7.641, 0.396, 10.683], [0.571, 7.324, 5.369], [4.574, 1.642, 6.187], [4.758, 7.742, 8.208], [2.773, 6.653, 16.986], [9.049, 0.886, 9.994], [6.296, 0.474, 9.738], [2.984, 8.228, 17.255], [0.358, 5.767, 5.808], [1.015, 1.879, 10.21], [9.454, 6.43, 12.862], [5.62, 6.753, 7.27], [9.351, 6.058, 8.334], [2.288, 5.352, 10.241], [8.968, 4.963, 9.392], [4.083, 9.208, 5.793], [4.77, 5.149, 9.511], [2.55, 4.826, 11.764], [9.804, 0.37, 7.027], [9.759, 7.392, 9.228], [4.896, 7.964, 5.069], [0.142, 5.61, 7.429], [4.504, 1.344, 7.792], [7.396, 9.291, 11.123], [4.139, 4.48, 11.952], [0.369, 1.413, 7.732], [4.37, 0.25, 5.369], [5.15, 4.1, 10.69], [9.456, 5.36, 5.073], [2.035, 5.91, 12.812], [3.315, 7.041, 8.374], [2.282, 7.008, 13.964], [5.854, 8.619, 11.116], [8.207, 6.273, 7.22], [3.06, 4.377, 6.128], [7.349, 2.369, 6.816], [10.392, 4.314, 16.846], [9.966, 5.281, 23.651], [6.47, 8.088, 23.706], [8.218, 0.593, 19.351], [1.22, 9.239, 23.275], [9.968, 10.531, 23.652], [8.217, 3.988, 23.28], [1.428, 3.083, 17.269], [1.218, 7.769, 21.885], [1.217, 5.245, 21.693], [2.967, 5.281, 23.646], [1.606, 0.728, 18.034], [10.076, 1.399, 20.037], [2.968, 1.405, 22.176], [2.509, 4.052, 19.641], [8.22, 9.238, 23.28], [6.465, 2.838, 23.707], [6.467, 1.402, 22.182], [1.218, 3.989, 23.275], [8.216, 2.517, 21.893], [6.479, 3.879, 16.265], [2.969, 6.655, 22.177], [6.834, 5.858, 16.213], [4.726, 10.494, 21.694], [3.228, 3.208, 15.031], [2.969, 8.091, 23.702], [4.724, 5.245, 21.695], [4.718, 3.989, 23.277], [2.961, 1.39, 20.053], [2.912, 6.68, 20.034], [0.262, 10.161, 16.952], [8.219, 7.768, 21.891], [1.343, 6.015, 17.604], [9.783, 8.526, 16.122], [8.217, 5.242, 21.696], [1.269, 2.336, 19.286], [8.3, 4.693, 19.528], [2.619, 1.802, 16.232], [4.721, 7.769, 21.888], [9.966, 1.403, 22.179], [8.651, 5.422, 17.54], [1.138, 8.171, 13.858], [10.414, 4.039, 19.06], [6.505, 5.596, 19.665], [8.217, 10.493, 21.697], [9.583, 8.236, 14.214], [6.468, 5.279, 23.654], [4.214, 1.17, 17.086], [7.91, 9.225, 19.116], [9.176, 0.712, 17.389], [1.216, 10.494, 21.693], [7.614, 2.23, 16.757], [9.971, 8.09, 23.703], [4.49, 5.044, 19.429], [4.722, 9.239, 23.277], [1.216, 2.518, 21.886], [1.232, 5.577, 19.621], [1.544, 0.306, 15.378], [6.524, 1.315, 20.171], [9.804, 6.396, 19.96], [6.47, 6.652, 22.18], [4.719, 2.519, 21.887], [9.967, 6.654, 22.178], [6.469, 10.529, 23.656], [2.97, 10.531, 23.645], [8.016, 2.963, 18.65], [2.966, 2.841, 23.701], [4.069, 5.835, 17.576], [4.855, 1.344, 19.069], [9.398, 2.881, 15.884], [9.968, 2.84, 23.704], [5.541, 6.008, 14.551], [6.622, 0.79, 17.764], [9.052, 1.897, 13.695], [4.961, 3.316, 18.841], [7.109, 1.601, 14.827], [2.69, 10.3, 13.2], [4.409, 0.907, 13.964], [4.49, 9.802, 19.039], [8.797, 9.926, 13.804], [5.212, 3.317, 14.252], [2.374, 9.314, 19.597], [0.343, 8.921, 18.502], [5.905, 8.613, 14.602], [8.549, 4.835, 11.424], [6.368, 10.466, 13.513], [0.698, 1.192, 12.79], [2.566, 6.36, 15.39], [5.378, 9.237, 17.132], [8.999, 7.72, 18.2], [8.29, 4.194, 13.722], [7.505, 1.244, 12.052]]}, "notes_on_the_results": {"known_limit": "Where our DFT code holds a lanthanide's 4f shell in the core, it uses pslibrary's PAW files with an added f projector. That projector was set by agreement with VASP, so a repeat in VASP isn't wholly independent. "}, "run_times": ["melt and quench of 2 cells with the learned potential PET-MAD, 64 runs (164 atoms): 2,774 to 5,912 s each on 4 vCPUs (AMD EPYC, Intel Xeon).", "r²SCAN relaxation in our DFT code, 128 runs (164 atoms): 111 to 2,070 s each on 16 vCPUs (AMD EPYC, Intel Xeon).", "HSE06 single point in our DFT code, 4 runs (164 atoms): 469 to 1,177 s each on 16 vCPUs (AMD EPYC, Intel Xeon)."]}